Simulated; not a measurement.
{"formula": "Nd10Au3As8O10", "space_group": "I4/m", "property": "surface energy and work function", "of": {"face": "(1 0 1)", "terminations": ["Au, with Nd at 0.24 Å beneath it as cut", "Nd, with O at 0.14 Å, As at 0.51 Å, O at 0.89 Å, Nd at 1.02 Å and Nd at 1.53 Å beneath it as cut"]}, "method": {"name": "r²SCAN on a slab", "program": "our DFT code", "known_error": "In our r²SCAN tests, work functions were 0.2 eV too low on average and up to 0.7 (37 faces of 16 crystals), and five elements' mean surface energies within 21% of measurement; compounds' are untested."}, "notes": ["The surface stress is rough: in our test on one face of a metal, it went from 0.8 to 1.9 N/m with the mesh and the thickness.", "The cut breaks 7.5 Nd–O (2.35 to 2.38 Å), 5.0 Nd–As (3.34 Å), 2.5 Au–As (2.58 to 2.61 Å) and 2.5 Nd–Au (3.32 Å) bonds per nm², for the two new faces together.", "The slab's two sides differ, so its energy and stress are their means, and any pair of numbers is in the order of the terminations.", "The slab is bare and stoichiometric. A learned potential (PET-OMat) chose its cut and starting positions, from which r²SCAN relaxed it, with its middle held. A reconstruction may have been missed, and no other thickness was tried.", "The values leave out spin–orbit coupling.", "The remaining notes are on the crystal's structure and ground state.", "Nd is calculated as trivalent, with its 4f electrons held in the core, so their moment and levels are left out. Its PAW file is pslibrary's, regenerated with an added f projector that was set by agreement with VASP.", "The ground state's values with spin–orbit coupling are our DFT code's without it, plus the changes that VASP finds in r²SCAN, since our DFT code can't add it with our PAW files that hold 4f electrons in the core."], "values": {"mean_surface_energy_J_per_m2": 0.94, "work_function_eV": [3.26, 3.25], "mean_tensile_surface_stress_averaged_over_directions_N_per_m": 0.3, "outer_atoms_move_out_from_slab_middle_A": [{"Au": -0.28}, {"Nd": -0.35}]}, "structure": {"cell": {"a": 9.225, "c": 14.69}, "sites": [["Nd", "4e", 0, 0, 0.3388], ["Nd", "16i", 0.099, 0.2945, 0.1751], ["Au", "2a", 0, 0, 0], ["Au", "4c", 0, 0.5, 0], ["As", "8h", 0.1284, 0.7523, 0], ["As", "8h", 0.2633, 0.4042, 0], ["O", "4d", 0, 0.5, 0.25], ["O", "16i", 0.1007, 0.803, 0.2549]], "relaxed_in": "r²SCAN", "starting_structure": "a calculated one from the Materials Project", "slab": {"atoms": 62, "thickness_A": 15.6, "surface_cell": {"a": 9.23, "b": 9.82, "gamma": 118.0}}}, "ground_state": {"method": "r²SCAN", "program": "our DFT code", "energy_above_hull_meV_per_atom": 0, "magnetic_order_without_4f_moments": "none"}, "notes_on_the_results": {"notes": ["Another cut of this face gives 0.92 J/m², as the mean of its two sides."]}, "run_times": {"this_property": ["The learned potential PET-OMat, first guess at the structure, which DFT may not use (31 atoms): 7 s on 4 vCPUs (AMD EPYC).", "The learned potential PET-OMat, screening and relaxations of candidate slabs, 4 runs: from 1.9 min (at most 112 atoms, 1 face) to 5.1 min (at most 178 atoms, 7 faces) on 16 vCPUs, summing to 13 min.", "Our DFT code, r²SCAN relaxation in a fixed cell, 6 runs (cell with vacuum): from 92 s (62 atoms, 16 k-points, 6 steps) to 28 min (124 atoms, 8 k-points, 9 steps) on 16 vCPUs, summing to 56 min.", "Our DFT code, r²SCAN single point, 9 runs: from 2.0 min (31 atoms, 324 k-points) to 16 min (124 atoms, 18 k-points, cell with vacuum) on 16 vCPUs, summing to 63 min.", "Together these used 35 vCPU-hours.", "These runs were for 6 cuts of its faces together."]}}